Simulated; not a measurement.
{"formula": "Mg3CdTe4", "space_group": "P-43m", "property": "a dopant's or impurity's charge states, levels and formation energy", "of": {"defect": "interstitial Cr"}, "series": ["Guests between the atoms in Mg3CdTe4 (P-43m)", "Cr between the atoms in different crystals"], "results": {"r²SCAN+rVV10": {"method": {"name": "r²SCAN+rVV10 supercell at one k-point, searched from several starting structures in PBEsol, with more supplied afterwards, corrected for its size, and set against HSE06's band edges, with the energies of the states that are stable or nearly so from a larger supercell of 96 atoms", "program": "VASP 6.6.1 for the supercells and the alignment of the band edges, and our DFT code for the host's permittivities, gap in HSE06 and competing phases, with our own scripts for the search, the relaxations and the size correction", "known_error": "As it's run here, against 10 measured levels of interstitials (all in Si or Ge), this method was 0.08 eV off on average, or 7% of the gap (18% at worst), where guessing mid-gap is 27% off. Any that it didn't find in the gap (2) count as at its edge. That passed our mark. The tests of the method as it's run here weren't blind: the calculation, and our rules for which values count, were refined after results on those cases had been seen, though nothing was fitted to them. Formation energies were checked only for 8 interstitial 3d metals in Si, and were 0.43 eV (16%) from measured ones on average, and mostly too low.", "formation_energies": "They are VASP's, all raised by 0.03 eV, which is our DFT code's difference from it on single points at a charge of +1, each with its own elements. That is because VASP's PAW files here are lighter."}, "values": {"host_band_gap_in_HSE06_eV": 2.75, "stable_charges": [2, 1, 0, -1], "further_charges_may_be_stable": true, "transition_levels": [{"charges": "+2/+1", "above_valence_band_eV": 0.4, "below_conduction_band_eV": 2.35}, {"charges": "+1/0", "above_valence_band_eV": 2.34, "below_conduction_band_eV": 0.41}, {"charges": "0/-1", "above_valence_band_eV": 2.64, "below_conduction_band_eV": 0.11}], "formation_energy_with_fermi_level_at_valence_band_top_eV": {"+3": -0.26, "+2": -0.54, "+1": -0.13, "0": 2.21, "-1": 4.85}, "formation_energy_with_fermi_level_in_mid_gap_eV": 1.24, "growth_for_these_energies": {"favours_the_defect": "most", "chemical_potentials_from_elements_at_0_K_eV": {"Cr": 0.0}, "in_equilibrium_with": ["elemental Cr"]}, "unpaired_electrons": {"+2": 4, "+1": 5, "0": 4, "-1": 5}, "capture_of_a_carrier": {"charge_before": 0, "captures": "hole", "zero_phonon_line_eV": 2.34, "relaxation_energy_eV": 1.08, "mean_phonon_energy_meV": null, "huang_rhys_factor": null, "classical_barrier_to_nonradiative_capture_eV": null, "emission_peak_if_radiative_eV": 1.26, "emission_width_at_300_K_eV": null}}, "bader_charges": {"method": "Bader's partition of r²SCAN+rVV10's density in our DFT code, on VASP's structures and spins, in units of e. They are usually much smaller than formal charges.", "by_the_cell's_charge": {"+2": {"guest": 0.87, "nearest_neighbours": [{"element": "Mg", "count": 2, "mean_charge": 1.61, "in_the_perfect_crystal": 1.6}, {"element": "Te", "count": 4, "mean_charge": -1.34, "in_the_perfect_crystal": -1.36}]}, "+1": {"guest": 0.6, "nearest_neighbours": [{"element": "Mg", "count": 6, "mean_charge": 1.61, "in_the_perfect_crystal": 1.6}, {"element": "Te", "count": 4, "mean_charge": -1.4, "in_the_perfect_crystal": -1.36}]}, "0": {"guest": 0.81, "nearest_neighbours": [{"element": "Cd", "count": 1, "mean_charge": 0.03, "in_the_perfect_crystal": 0.62}, {"element": "Te", "count": 4, "mean_charge": -1.46, "in_the_perfect_crystal": -1.36}]}, "−1": {"guest": 0.69, "nearest_neighbours": [{"element": "Cd", "count": 1, "mean_charge": -0.33, "in_the_perfect_crystal": 0.62}, {"element": "Te", "count": 4, "mean_charge": -1.48, "in_the_perfect_crystal": -1.36}]}}}, "second_code": {"method": "Our DFT code repeated the stable states in r²SCAN+rVV10 as single points on VASP's structures and spins, with its own PAW files and its own energies of the elements. It then searched each for a lower electronic state, with the spin free and the atoms held. The structures, the band edges, any change in a larger supercell and any hydrogen-like estimate are taken from the first calculation, so those aren't checked.", "levels_above_valence_band": {"(+2/+1)": {"VASP_eV": 0.4, "dft_eV": 0.44, "difference_as_percent_of_the_gap": 1.5}, "(+1/0)": {"VASP_eV": 2.34, "dft_eV": 2.34, "difference_as_percent_of_the_gap": 0.1}, "(0/−1)": {"VASP_eV": 2.64, "dft_eV": 2.67, "difference_as_percent_of_the_gap": 1.2}}, "formation_energy_from_the_elements_in_mid_gap": {"VASP_eV": 1.21, "dft_eV": 1.24, "difference_as_percent": 2.4}, "search_by_charge": {"+2": "It found no state more than 0.05 eV lower.", "+1": "It found no state more than 0.05 eV lower.", "0": "It found no state more than 0.05 eV lower.", "−1": "It found no state more than 0.05 eV lower."}}}, "HSE06": {"method": {"name": "HSE06 supercell at one k-point, with the atoms relaxed from where r²SCAN+rVV10 left them after a search in PBEsol, and from the structures that were supplied afterwards, and corrected for its size, with r²SCAN+rVV10's changes of energy in a larger supercell of 96 atoms", "program": "Our DFT code, after the semilocal runs in VASP 6.6.1, with our own scripts for the search, the relaxations and the size correction", "known_error": "As it's run here, against 9 measured levels of interstitials (all in Si or Ge), this method was 0.13 eV off on average, or 12% of the gap (28% at worst), where guessing mid-gap is 26% off. Any that it didn't find in the gap (2) count as at its edge. That missed our pass mark, since it lacked over a fifth of the levels. It gave no value for 1 more. The tests of the method as it's run here weren't blind: the calculation, and our rules for which values count, were refined after results on those cases had been seen, though nothing was fitted to them."}, "values": {"host_band_gap_eV": 2.75, "stable_charges": [2, 1, 0, -1], "further_charges_may_be_stable": true, "transition_levels": [{"charges": "+2/+1", "above_valence_band_eV": 0.35, "below_conduction_band_eV": 2.4}, {"charges": "+1/0", "above_valence_band_eV": 2.46, "below_conduction_band_eV": 0.29}, {"charges": "0/-1", "above_valence_band_eV": 2.61, "below_conduction_band_eV": 0.14}]}}, "DD-RSH-CAM": {"method": {"name": "DD-RSH-CAM supercell at one k-point, with the atoms relaxed from where r²SCAN+rVV10 left them after a search in PBEsol, and from the structures that were supplied afterwards, and corrected for its size, with r²SCAN+rVV10's changes of energy in a larger supercell of 96 atoms", "program": "Our DFT code, after the semilocal runs in VASP 6.6.1, with our own scripts for the search, the relaxations and the size correction", "known_error": "As it's run here, against 9 measured levels of interstitials (all in Si or Ge), this method was 0.23 eV off on average, or 20% of the gap (54% at worst), and mostly too high, where guessing mid-gap is 26% off. Any that it didn't find in the gap (2) count as at its edge. That missed our pass mark, since it lacked over a fifth of the levels. It gave no value for 1 more. The tests of the method as it's run here weren't blind: the calculation, and our rules for which values count, were refined after results on those cases had been seen, though nothing was fitted to them."}, "values": {"host_band_gap_eV": 3.36, "stable_charges": [2, 1, 0, -1], "further_charges_may_be_stable": true, "transition_levels": [{"charges": "+2/+1", "above_valence_band_eV": 0.87, "below_conduction_band_eV": 2.49}, {"charges": "+1/0", "above_valence_band_eV": 2.92, "below_conduction_band_eV": 0.44}, {"charges": "0/-1", "above_valence_band_eV": 2.94, "below_conduction_band_eV": 0.42}], "capture_of_a_carrier": {"charge_before": 2, "captures": "electron", "zero_phonon_line_eV": 2.49, "relaxation_energy_eV": 0.31, "mean_phonon_energy_meV": 23, "huang_rhys_factor": 13.6, "classical_barrier_to_nonradiative_capture_eV": 3.86, "emission_peak_if_radiative_eV": 2.18, "emission_width_at_300_K_eV": 0.31}}}}, "formation_energy_from_the_elements_in_mid_gap": {"about": "The guest comes from its element at 0 K, and any atom that it replaces returns to its own, so no compound limits their chemical potentials. The Fermi level is in the middle of HSE06's gap, and each method has its own lowest charge there. The elements have r²SCAN's structures and magnetic orders in each method, but for weak moments and moves worth under 0.05 eV, and any change that r²SCAN found in a larger supercell is added in each. Unless it's noted otherwise, the r²SCAN and rev-vdW-DF2 values are VASP's, shifted by our DFT code's difference from it on single points in r²SCAN. The HSE06 value comes from the same code and supercells as its levels, with no dispersion forces. The rev-vdW-DF2 value comes from single points in VASP on r²SCAN's structures and spins, at each charge within 0.5 eV of the lowest in r²SCAN. HSE06's and rev-vdW-DF2's formation energies haven't been checked against measurements. HSE06's value rests on elemental Cr, and a hybrid is poorly suited to a magnetic metal.", "r²SCAN+rVV10": {"program": "VASP, shifted towards our DFT code", "charge": 1, "energy_eV": 1.24}, "HSE06": {"program": "our DFT code", "charge": 1, "energy_eV": 0.72, "by_charge_with_fermi_level_at_valence_band_top_eV": {"+2": -1.01, "+1": -0.65, "0": 1.8, "−1": 4.42}}, "rev-vdW-DF2": {"program": "VASP, shifted towards our DFT code", "charge": 1, "energy_eV": 1.85}, "agreement": {"on_the_sign": "they agree", "spread_eV": 1.13, "spread_as_percent_of_the_mean_size": 89}}, "explaining_quantities": {"about": "These are for the first supercell, and the charges that came out stable, except those whose energy is only an estimate. Each functional relaxes from the last one's structure, and stops once it's predicted to gain under 8 meV more (16 in r²SCAN, after its first step), so distances may be a few hundredths of an Å off its own minimum, or still the last one's. One k-point can split bonds that should be equal, by as much as 6% for a soft centre in a narrow gap, and so a splitting of that size doesn't show a real distortion. A guest's move off its site may be false too. Orbitals are Kohn–Sham ones at the supercell's one k-point, which misses the band edges, and count from that functional's own valence-band top with no correction for the cell's charge, so they aren't transition levels. The nearest atoms needn't all be bonded.", "host_band_edges_on_r²SCAN+rVV10's_structure_with_the_mean_potentials_aligned": {"r²SCAN+rVV10": {"valence_band_top_eV": 0.0, "conduction_band_bottom_eV": 2.4}, "HSE06": {"valence_band_top_eV": -0.29, "conduction_band_bottom_eV": 2.46}}, "host_static_permittivity_in_r²SCAN_principal_values": [7.9, 7.9, 7.9], "r²SCAN+rVV10": {"moments_and_shares": "within VASP's atomic spheres", "by_charge": {"+2": {"nearest_atoms_Å": {"Te": [2.74, 2.75, 2.75, 2.76], "Mg": [3.26, 3.27, 3.38, 3.39, 3.4, 3.41]}, "largest_move_of_a_host_atom_Å": 0.22, "the_cell's_moment_μB": 4, "moment_on_the_guest_μB": 3.43, "highest_filled_orbital": {"eV": 0.05, "percent_on_the_guest": 57}, "lowest_empty_orbital": {"eV": 0.44, "percent_on_the_guest": 69}}, "+1": {"nearest_atoms_Å": {"Te": [2.81, 2.82, 2.82, 2.82], "Mg": [3.26, 3.27, 3.28, 3.28, 3.29, 3.29]}, "largest_move_of_a_host_atom_Å": 0.16, "the_cell's_moment_μB": 5, "moment_on_the_guest_μB": 3.77, "highest_filled_orbital": {"eV": 0.78, "percent_on_the_guest": 80}, "lowest_empty_orbital": {"eV": 2.73, "percent_on_the_guest": 8}}, "0": {"no_atom_moved_in_this_functional": true, "nearest_atoms_Å": {"Cd": [2.67], "Te": [2.79, 2.81, 2.82, 2.83]}, "largest_move_of_a_host_atom_Å": 2.82, "the_cell's_moment_μB": 4, "moment_on_the_guest_μB": 3.6, "highest_filled_orbital": {"eV": 1.39, "percent_on_the_guest": 9}, "lowest_empty_orbital": {"eV": 2.43, "percent_on_the_guest": 38}}, "-1": {"no_atom_moved_in_this_functional": true, "nearest_atoms_Å": {"Te": [2.74, 2.87, 2.87, 2.89], "Cd": [2.77]}, "largest_move_of_a_host_atom_Å": 2.58, "the_cell's_moment_μB": 5, "moment_on_the_guest_μB": 3.78, "highest_filled_orbital": {"eV": 2.0, "percent_on_the_guest": 42}, "lowest_empty_orbital": {"eV": 3.21, "percent_on_the_guest": 2}}}}, "HSE06": {"moments_and_shares": "Hirshfeld's and Voronoi's, in our DFT code", "by_charge": {"+2": {"no_atom_moved_in_this_functional": true, "nearest_atoms_Å": {"Te": [2.74, 2.75, 2.75, 2.76], "Mg": [3.26, 3.27, 3.38, 3.39, 3.4, 3.41]}, "largest_move_of_a_host_atom_Å": 0.22, "the_cell's_moment_μB": 4, "moment_on_the_guest_μB": 3.76, "highest_filled_orbital": {"eV": -0.26, "percent_on_the_guest": 12}, "lowest_empty_orbital": {"eV": 1.18, "percent_on_the_guest": 61}}, "+1": {"no_atom_moved_in_this_functional": true, "nearest_atoms_Å": {"Te": [2.81, 2.82, 2.82, 2.82], "Mg": [3.26, 3.27, 3.28, 3.28, 3.29, 3.29]}, "largest_move_of_a_host_atom_Å": 0.16, "the_cell's_moment_μB": 5, "moment_on_the_guest_μB": 4.34, "highest_filled_orbital": {"eV": 0.46, "percent_on_the_guest": 55}, "lowest_empty_orbital": {"eV": 3.18, "percent_on_the_guest": 13}}, "0": {"no_atom_moved_in_this_functional": true, "nearest_atoms_Å": {"Cd": [2.67], "Te": [2.79, 2.81, 2.82, 2.83]}, "largest_move_of_a_host_atom_Å": 2.82, "the_cell's_moment_μB": 4, "moment_on_the_guest_μB": 4.14, "highest_filled_orbital": {"eV": 1.55, "percent_on_the_guest": 7}, "lowest_empty_orbital": {"eV": 2.91, "percent_on_the_guest": 21}}, "-1": {"nearest_atoms_Å": {"Te": [2.74, 2.89, 2.89, 2.91], "Cd": [2.79]}, "largest_move_of_a_host_atom_Å": 2.56, "the_cell's_moment_μB": 5, "moment_on_the_guest_μB": 4.41, "highest_filled_orbital": {"eV": 2.05, "percent_on_the_guest": 16}, "lowest_empty_orbital": {"eV": 3.67, "percent_on_the_guest": 1}}}}, "DD-RSH-CAM": {"moments_and_shares": "Hirshfeld's and Voronoi's, in our DFT code", "by_charge": {"+2": {"nearest_atoms_Å": {"Te": [2.76, 2.77, 2.77, 2.78], "Mg": [3.3, 3.3, 3.39, 3.4, 3.41, 3.41]}, "largest_move_of_a_host_atom_Å": 0.24, "the_cell's_moment_μB": 4, "moment_on_the_guest_μB": 3.76, "highest_filled_orbital": {"eV": -0.37, "percent_on_the_guest": 1}, "lowest_empty_orbital": {"eV": 2.66, "percent_on_the_guest": 66}}, "+1": {"nearest_atoms_Å": {"Te": [2.82, 2.82, 2.82, 2.82], "Mg": [3.28, 3.28, 3.28, 3.29, 3.3, 3.3]}, "largest_move_of_a_host_atom_Å": 0.17, "the_cell's_moment_μB": 5, "moment_on_the_guest_μB": 4.46, "highest_filled_orbital": {"eV": 0.08, "percent_on_the_guest": 38}, "lowest_empty_orbital": {"eV": 3.83, "percent_on_the_guest": 13}}, "0": {"nearest_atoms_Å": {"Cd": [2.7], "Te": [2.81, 2.86, 2.87, 2.88]}, "largest_move_of_a_host_atom_Å": 2.81, "the_cell's_moment_μB": 4, "moment_on_the_guest_μB": 4.24, "highest_filled_orbital": {"eV": 1.76, "percent_on_the_guest": 5}, "lowest_empty_orbital": {"eV": 3.62, "percent_on_the_guest": 23}}, "-1": {"nearest_atoms_Å": {"Te": [2.76, 2.93, 2.93, 2.94], "Cd": [2.81]}, "largest_move_of_a_host_atom_Å": 2.55, "the_cell's_moment_μB": 5, "moment_on_the_guest_μB": 4.55, "highest_filled_orbital": {"eV": 2.14, "percent_on_the_guest": 8}, "lowest_empty_orbital": {"eV": 4.3, "percent_on_the_guest": 2}}}}}, "structure": {"host": {"relaxed_in": "r²SCAN+rVV10", "relaxed_by": "our DFT code", "cell": {"a": 6.458}, "sites": [["Mg", "3c", 0, 0.5, 0.5], ["Cd", "1a", 0, 0, 0], ["Te", "4e", 0.2529, 0.2529, 0.2529]], "starting_structure": "an ordered model of a disordered alloy, made by putting other elements into a structure from the Materials Project or the Crystallography Open Database and relaxing it with the learned potential PET-OMat"}, "defect_in_r²SCAN+rVV10": {"supercell_vectors_Å": [[6.458, -6.458, 6.458], [6.458, -6.458, -6.458], [6.458, 12.917, 0.0]], "the_16_nearest_atoms_from_the_guest_by_charge_Å": {"+2": [["Te", 1.62, -1.6, 1.52], ["Te", 1.61, 1.62, -1.53], ["Te", -1.62, -1.61, -1.54], ["Te", -1.63, 1.62, 1.52], ["Mg", 0.0, 0.01, 3.26], ["Mg", 0.0, 0.0, -3.27], ["Mg", 0.01, -3.38, -0.01], ["Mg", -0.01, 3.39, 0.0], ["Mg", 3.4, 0.01, 0.0], ["Mg", -3.41, 0.0, 0.0], ["Te", -1.6, -1.59, 4.83], ["Te", 1.6, 1.61, 4.83], ["Te", 1.57, -1.59, -4.88], ["Te", -1.57, 1.59, -4.89], ["Te", -1.61, -4.88, 1.62], ["Te", 1.61, 4.88, 1.63]], "+1": [["Te", 1.63, -1.62, 1.62], ["Te", -1.63, -1.62, -1.63], ["Te", -1.63, 1.63, 1.61], ["Te", 1.61, 1.64, -1.63], ["Mg", 0.0, 0.01, 3.26], ["Mg", -0.01, -3.27, 0.0], ["Mg", 3.28, 0.02, 0.0], ["Mg", -0.01, 0.01, -3.28], ["Mg", -3.29, 0.0, 0.0], ["Mg", -0.01, 3.29, 0.0], ["Te", -1.6, -1.59, 4.85], ["Te", 1.59, 1.62, 4.85], ["Te", -1.6, -4.86, 1.6], ["Te", 1.59, -4.87, -1.6], ["Te", 1.59, 4.87, 1.6], ["Te", 4.88, -1.58, -1.6]], "0": [["Cd", -1.54, 1.56, 1.52], ["Te", 1.6, -1.6, -1.63], ["Te", -1.56, -1.79, 1.51], ["Te", 1.79, 1.58, 1.52], ["Te", -1.54, 1.55, -1.8], ["Mg", -3.2, -0.26, 3.19], ["Mg", 0.09, -3.33, 3.09], ["Mg", 0.27, 3.23, 3.2], ["Mg", 3.35, -0.05, 3.09], ["Mg", -3.22, 3.22, -0.29], ["Mg", -3.12, -0.08, -3.36], ["Mg", -3.16, -3.33, -0.12], ["Mg", 3.26, -3.24, -0.13], ["Mg", 3.34, 3.16, -0.12], ["Mg", 0.09, 3.14, -3.37], ["Mg", 3.25, -0.12, -3.28]], "-1": [["Te", 1.57, -1.59, -1.58], ["Cd", -1.62, 1.6, 1.58], ["Te", -1.69, -1.59, 1.7], ["Te", 1.57, 1.71, 1.69], ["Te", -1.71, 1.69, -1.61], ["Mg", 3.11, 0.12, -3.09], ["Mg", 3.1, -3.12, 0.13], ["Mg", -0.13, -3.14, -3.11], ["Mg", 3.09, 0.12, 3.33], ["Mg", -3.33, -3.09, 0.1], ["Mg", 3.11, 3.34, 0.11], ["Mg", -0.12, -3.13, 3.34], ["Mg", -0.14, 3.33, -3.15], ["Mg", -3.35, 0.11, -3.15], ["Mg", -0.16, 3.32, 3.31], ["Mg", -3.33, 0.12, 3.32]]}}}, "notes": {"on all the methods": ["Charges from +4 to −1 were calculated, in a supercell of 48 atoms whose images lie 11.2 Å apart. There, at one mean-value k-point, away from Γ, VASP relaxed 145 defect structures with PBEsol, and then, with r²SCAN+rVV10, the best at each charge that the defect held. A relaxation stops, often at its first step in the second functional, once it is predicted to gain under 4 meV more in the first or 8 meV in the second (16 after its first step), and that gain is counted. One that runs out of steps may have up to 50 meV left. The size correction (after Kumagai and Oba) uses a static permittivity of 7.9. Of the structures in PBEsol, 96 began from random places, at charges of +3, +2, +1 and 0, and seven of these came to no usable end. An earlier best structure at each such charge was also relaxed further in PBEsol, towards a tolerance of 0.2 meV. Where PBEsol left other forms near the best there, the lowest few were relaxed in r²SCAN+rVV10 too. Last, five in PBEsol began from the best structure of a nearby charge. That stage found no clearly lower state that is counted. Since the first supercell's size can decide between close structures, one more of them, at a charge of 0, was relaxed in r²SCAN+rVV10 in a larger one too. No clearly lower state came of that. After all that, two more structures were supplied, since other runs of ours suggested a lower state or a further stable charge. At 0 and −1 there were two that we had reached by relaxations, at this charge or others, from a starting structure with the guest in a host atom's place and that atom beside it. Each was relaxed in r²SCAN+rVV10 in the first supercell and, if it was sound there, in the larger one, which decides. That lowered r²SCAN+rVV10's own state by 0.37 eV at 0. At −1 it gave the only state that the defect holds by itself in r²SCAN+rVV10. This study's search in PBEsol hadn't reached −1. Each form that we had reached so was also tried in PBEsol at any nearby charge where it seemed promising, and only the best were supplied.", "But for what was supplied, only its likeliest places and some random ones were calculated, so a lower one may have been missed.", "A guest that takes a host atom's site, and leaves that atom between the others, can count as this defect too, but the search often misses such forms. The values aren't compared with those of the two as separate defects, which may cost less.", "At a charge of 0 and −1 it has in effect taken one Cd's site in the first supercell, so the atom without a site is the host's.", "Only the nearest neighbours are listed, so longer bonds may be left out.", "Every value leaves out spin–orbit coupling, which in r²SCAN+rVV10 narrows the host's gap by 0.26 eV (11%).", "The host was relaxed with its symmetry kept. On a coarser k-mesh that both codes took, VASP's gap with the supercell's PAW files differs from our DFT code's in HSE06 by −0.081 eV (−3.0%), and in DD-RSH-CAM by −0.085 eV (−2.5%). The conduction-band bottom is set by our DFT code's gap, so depths below it from VASP's cells would change by as much against VASP's own.", "DD-RSH-CAM's share of exact exchange comes from the electronic permittivity in r²SCAN, and wasn't made self-consistent. Fitted to the screening in the random-phase approximation on r²SCAN's bands, its inverse range is 1.11 Å⁻¹.", "The search can still miss a lower structure. In 91 settled defects of a random sample, twelve further random starting structures at each charge that they held lowered the least energy at some Fermi level by over 0.1 eV in 11, in r²SCAN's first supercell. The median of those falls was 0.4 eV (17% of the gap), and the largest 1.9 eV. Counting unstable charges too, 27 of 424 states fell by over 0.1 eV. This record's search had one more round than was tested there, and how often that still misses a structure wasn't measured.", "To scale any error here, 0.1 eV is 3.6% of this crystal's gap in HSE06. The tests and other runs of ours that the methods' notes cite mostly used earlier builds of the programs."], "on r²SCAN+rVV10": ["Aligned by the mean electrostatic potential, HSE06's valence-band top lies 0.29 eV below r²SCAN+rVV10's, and its conduction-band bottom 0.06 eV above r²SCAN+rVV10's, whose gap is 2.40 eV with the supercell's settings. Unless it is said below, a deep level stays put while those edges move, so its depth changes by that edge's shift.", "With r²SCAN+rVV10, VASP also relaxed the states that are stable or nearly so in a larger supercell, of 96 atoms whose images lie 15.8 Å apart, and corrected them likewise. That changed their energies by −0.04 eV at +3, −0.03 eV at +2, 0.00 eV at +1, −0.06 eV at 0 and −0.08 eV at −1. The results include those changes, while the structures and the relaxation that follows a capture are the first cell's. Any other charge takes the change of the nearest one that was repeated. Counting from the valence-band top, the first cell alone gave (+2/+1) at 0.38 eV; (+1/0) at 2.40 eV; (0/−1) at 2.65 eV.", "At a charge of +2, with four unpaired electrons and 97% of the atoms' spin on one Cr, it has 4 Te at 2.75 Å and 2 Mg at 3.26 Å. At a charge of +1, with five unpaired electrons and 98% of the atoms' spin on one Cr, it has 4 Te at 2.81 Å and 6 Mg at 3.26 to 3.29 Å. At a charge of 0, with four unpaired electrons and 91% of the atoms' spin on one Cr, it has 1 Cd at 2.67 Å and 4 Te at 2.79 to 2.83 Å, and one Cd atom has moved 2.8 Å away from it. At a charge of −1, with five unpaired electrons and 95% of the atoms' spin on one Cr, it has 4 Te at 2.74 to 2.89 Å and 1 Cd at 2.77 Å, and one Cd atom has moved 2.6 Å away from it.", "At a charge of 0 the defect can capture a hole from the valence-band top, which frees 2.34 eV. The atoms then rearrange, by 48.6 amu^½ Å in mass-weighted distance, and give 1.08 eV to phonons, so the emission peaks at 1.26 eV. Of that relaxation, 0.09 eV is the correction for the cell's size, mostly for the ions' polarisation beyond it. The motion and its forces are only those within the cell. An atom moves by 1.5 Å or more, even to the nearest copy of the final structure. Any error in HSE06's gap passes into these energies. So this capture's relaxation may include a step from one well to another, which one pair of parabolas doesn't describe, and no phonon energy, Huang–Rhys factor, barrier or width is given. This isn't the light of a transition within Cr's own d or f shells, which wasn't calculated. In our tests of an earlier version of this method in GaN, emission peaks were 0.15 to 0.9 eV too low, or 4 to 26% of its gap. The guest has a host atom's site at a charge of 0 but not at +1, so the zero-phonon line and any relaxation energy include that rearrangement, which a capture may not bring about.", "Where Cr has a partly filled d or f shell, its levels are less sure, since r²SCAN misplaces such a shell. The study stops at a charge of −1, though the defect may have room for more electrons. So a level may be missing, and the formation energy too high where the Fermi level is high.", "With the Fermi level at the valence-band top, the formation energy is 0.70 eV at a charge of +4. By these runs that charge is never stable, and in a larger cell the defect may not keep it.", "With the Fermi level less than 0.27 eV above the valence-band top its energy is below zero, so it would form until it had pushed the Fermi level back.", "The size correction reaches 2.0 eV in the first supercell, so the energy at a charge of +3 is less sure. The level (0/−1) lies so near the conduction-band bottom that the charge −1 may not be stable. HSE06 often makes so wide a gap too narrow, by a few tenths of an eV or, in the widest, by over 2 eV, so levels may lie further from one edge or both than is given, and one just inside the true gap may be missed. The edges' error also passes into the formation energies of charged states, and of those with a shallow or localised carrier.", "The chemical potentials rest on energies at 0 K in r²SCAN+rVV10, by our DFT code, of the elements, the host and any competing phases, each relaxed within its symmetry and searched for lower magnetic states in small cells. Those phases were picked from lists of known and predicted crystals by earlier calculations and learned potentials' estimates, so one may have been missed. Unmeasured cells that seem to be only the host with a little of the guest weren't counted."], "on HSE06": ["Our DFT code then relaxed the perfect cell and seven of the defect's structures in HSE06, on the same lattice but without dispersion forces. The perfect cell's atoms hardly moved. The valence-band top and the gap of 2.75 eV are HSE06's by our DFT code for the crystal's own cell, whose atoms were relaxed likewise, but on a k-mesh and with its symmetry kept. That hardly changed the gap.", "At each structure's end our DFT code searched for a lower electronic state, with the net spin free. The atoms were held in that search, so it can miss a state that is lower only once they have moved. For the states that count it found none more than 0.03 eV lower.", "Last, this hybrid relaxed the defect straight from each supplied structure. At 0 and −1 that gave the state that counts, whose gain on relaxing is from there.", "With r²SCAN+rVV10, VASP also relaxed the states that are stable or nearly so in a larger supercell, of 96 atoms whose images lie 15.8 Å apart, and corrected them likewise. That changed their energies by −0.04 eV at +3, −0.03 eV at +2, 0.00 eV at +1, −0.06 eV at 0 and −0.08 eV at −1. HSE06 wasn't run in that cell, and its energies at those charges are given the same changes. Any other charge takes the change of the nearest one that was repeated.", "As the Fermi level rises through the gap, the defect's charge goes from +2 to +1, then 0, then −1. (+2/+1) lies 0.35 eV above the valence-band top and 2.40 eV below the conduction-band bottom. (+1/0) lies 2.46 eV above the valence-band top and 0.29 eV below the conduction-band bottom. (0/−1) lies 2.61 eV above the valence-band top and 0.14 eV below the conduction-band bottom.", "Counting from the valence-band top, the study from r²SCAN+rVV10's energies, in the same gap, has (+2/+1) at 0.40 eV; (+1/0) at 2.34 eV; (0/−1) at 2.64 eV.", "At a charge of +2, with four unpaired electrons and 93% of the atoms' spin on one Cr, it has 4 Te at 2.75 Å and 2 Mg at 3.26 Å. At a charge of +1, with five unpaired electrons and 87% of the atoms' spin on one Cr, it has 4 Te at 2.81 Å and 6 Mg at 3.26 to 3.29 Å. At a charge of 0, with four unpaired electrons and 90% of the atoms' spin on one Cr, it has 1 Cd at 2.67 Å and 4 Te at 2.79 to 2.83 Å, and one Cd atom has moved 2.8 Å away from it. At a charge of −1, with five unpaired electrons and 88% of the atoms' spin on one Cr, it has 4 Te at 2.74 to 2.91 Å and 1 Cd at 2.79 Å, and one Cd atom has moved 2.6 Å away from it.", "The defect's own relaxation in HSE06 gained 0.01 eV at +4, 0.01 eV at +3, 0.00 eV at +2, 0.00 eV at +1, 0.00 eV at 0 and 0.01 eV at −1.", "At a charge of +2 the defect can capture an electron from the conduction-band bottom, which frees 2.40 eV. Of that relaxation, 0.08 eV is the correction for the cell's size, mostly for the ions' polarisation beyond it. The motion and its forces are only those within the cell. By the forces that set off that motion, the phonons' mean energy is 21 meV, and so the Huang–Rhys factor is 14. That makes the band 0.18 eV wide at half its height in the cold, and 0.29 eV at 300 K. The two states' parabolas cross 3.9 eV up, which is the classical barrier to capture without light. Any error in HSE06's gap passes into these energies. Stiff modes rule the phonons' mean energy, so the Huang–Rhys factor is a lower bound. This isn't the light of a transition within Cr's own d or f shells, which wasn't calculated. This hybrid's light, as it's calculated here, wasn't checked against measurement.", "Where Cr has a partly filled d or f shell, its levels are less sure, since its starting structures and spins come mostly from semilocal functionals, and a hybrid too can misplace such a shell. The study stops at a charge of −1, though the defect may have room for more electrons. So a level may be missing where the Fermi level is high.", "The charge 0 is stable by only 0.07 eV, which is within this method's error, so it may not be stable at all. HSE06 often makes so wide a gap too narrow, by a few tenths of an eV or, in the widest, by over 2 eV, so levels may lie further from one edge or both than is given, and one just inside the true gap may be missed."], "on DD-RSH-CAM": ["Our DFT code then relaxed the perfect cell and seven of the defect's structures in DD-RSH-CAM, on the same lattice but without dispersion forces. The perfect cell's atoms moved by up to 0.01 Å, which gained 0.00 eV, and the defect's structures were given the same moves beforehand. The valence-band top and the gap of 3.36 eV are DD-RSH-CAM's by our DFT code for the crystal's own cell, whose atoms were relaxed likewise, but on a k-mesh and with its symmetry kept. That narrowed the gap by 0.01 eV. DD-RSH-CAM's share of exact exchange falls from 100% at short range to 18% at long range, which is the inverse of the crystal's electronic permittivity, and is half way between at 0.4 Å.", "At each structure's end our DFT code searched for a lower electronic state, with the net spin free. The atoms were held in that search, so it can miss a state that is lower only once they have moved. For the states that count it found none more than 0.03 eV lower.", "Last, this hybrid relaxed the defect straight from each supplied structure. At 0 and −1 that gave the state that counts, whose gain on relaxing is from there.", "With r²SCAN+rVV10, VASP also relaxed the states that are stable or nearly so in a larger supercell, of 96 atoms whose images lie 15.8 Å apart, and corrected them likewise. That changed their energies by −0.04 eV at +3, −0.03 eV at +2, 0.00 eV at +1, −0.06 eV at 0 and −0.08 eV at −1. DD-RSH-CAM wasn't run in that cell, and its energies at those charges are given the same changes. Any other charge takes the change of the nearest one that was repeated.", "As the Fermi level rises through the gap, the defect's charge goes from +2 to +1, then 0, then −1. (+2/+1) lies 0.87 eV above the valence-band top and 2.49 eV below the conduction-band bottom. (+1/0) lies 2.92 eV above the valence-band top and 0.44 eV below the conduction-band bottom. (0/−1) lies 2.94 eV above the valence-band top and 0.42 eV below the conduction-band bottom.", "Counting from the valence-band top, the study from r²SCAN+rVV10's energies, in HSE06's gap of 2.8 eV, has (+2/+1) at 0.40 eV; (+1/0) at 2.34 eV; (0/−1) at 2.64 eV. That puts (+2/+1) 2.35 eV, (+1/0) 0.41 eV and (0/−1) 0.11 eV below HSE06's conduction-band bottom.", "At a charge of +2, with four unpaired electrons and 94% of the atoms' spin on one Cr, it has 4 Te at 2.77 Å and 2 Mg at 3.30 Å. At a charge of +1, with five unpaired electrons and 89% of the atoms' spin on one Cr, it has 4 Te at 2.82 Å and 6 Mg at 3.29 Å. At a charge of 0, with four unpaired electrons and 91% of the atoms' spin on one Cr, it has 1 Cd at 2.70 Å and 4 Te at 2.81 to 2.88 Å, and one Cd atom has moved 2.8 Å away from it. At a charge of −1, with five unpaired electrons and 91% of the atoms' spin on one Cr, it has 4 Te at 2.76 to 2.94 Å and 1 Cd at 2.81 Å, and one Cd atom has moved 2.6 Å away from it.", "In DD-RSH-CAM some of the charge is in a band at a charge of +4, so that state is left out.", "The defect's own relaxation in DD-RSH-CAM gained 0.04 eV at +3, 0.02 eV at +2, 0.01 eV at +1, 0.02 eV at 0 and 0.04 eV at −1.", "At a charge of +2 the defect can capture an electron from the conduction-band bottom, which frees 2.49 eV. The atoms then move, by 3.1 amu^½ Å in mass-weighted distance, and give 0.31 eV to phonons, so the emission peaks at 2.18 eV. Of that relaxation, 0.08 eV is the correction for the cell's size, mostly for the ions' polarisation beyond it. The motion and its forces are only those within the cell. By the forces that set off that motion, the phonons' mean energy is 23 meV, and so the Huang–Rhys factor is 14. That makes the band 0.20 eV wide at half its height in the cold, and 0.31 eV at 300 K. The two states' parabolas cross 3.9 eV up, which is the classical barrier to capture without light. Any error in DD-RSH-CAM's gap passes into these energies. Stiff modes rule the phonons' mean energy, so the Huang–Rhys factor is a lower bound. This isn't the light of a transition within Cr's own d or f shells, which wasn't calculated. This hybrid's light, as it's calculated here, wasn't checked against measurement.", "Where Cr has a partly filled d or f shell, its levels are less sure, since its starting structures and spins come mostly from semilocal functionals, and a hybrid too can misplace such a shell. The study stops at a charge of −1, though the defect may have room for more electrons. So a level may be missing where the Fermi level is high.", "The charge 0 is stable by only 0.01 eV, which is within this method's error, so it may not be stable at all."]}, "run_times": ["HSE06 single point, with a search for lower states, in our DFT code, 2 runs (48 to 49 atoms): 387 to 902 s each on 8 vCPUs (Intel Xeon).", "HSE06 relaxation, with a search for lower states, in our DFT code, 6 runs (48 to 49 atoms): 166 to 1,562 s each on 8 vCPUs (AMD EPYC, Intel Xeon).", "HSE06 band edges of the host in our DFT code, 2 runs (8 atoms): 9 to 14 s each on 16 vCPUs (AMD EPYC).", "HSE06 relaxation of the host's own cell in our DFT code (8 atoms): 12 s on 8 vCPUs (Intel Xeon).", "DD-RSH-CAM single point, with a search for lower states, in our DFT code, 2 runs (48 to 49 atoms): 474 to 1,422 s each on 8 vCPUs (AMD EPYC, Intel Xeon).", "DD-RSH-CAM relaxation, with a search for lower states, in our DFT code, 6 runs (48 to 49 atoms): 357 to 15,255 s each on 8 vCPUs (AMD EPYC, Intel Xeon).", "DD-RSH-CAM band edges of the host in our DFT code, 2 runs (8 atoms): 14 to 17 s each on 16 vCPUs (AMD EPYC).", "DD-RSH-CAM relaxation of the host's own cell in our DFT code (8 atoms): 51 s on 8 vCPUs (Intel Xeon).", "HSE06 relaxation, with a search for lower states, in our DFT code, 2 runs (49 atoms): 21 to 23 s each on one H100.", "DD-RSH-CAM relaxation, with a search for lower states, in our DFT code, 2 runs (49 atoms): 40 to 54 s each on one H100.", "HSE06 single point of a reference in our DFT code (2 atoms): 29 s on 8 vCPUs (AMD EPYC).", "r²SCAN+rVV10 single point, with a search for lower states, in our DFT code, 5 runs (48 to 49 atoms): 52 to 488 s each on 8 vCPUs (AMD EPYC, AMD EPYC 9755, Intel Xeon).", "r²SCAN+rVV10 single point of a reference in our DFT code (2 atoms): 6 s on 8 vCPUs (AMD EPYC)."]}